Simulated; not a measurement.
{"what": "the Si 2p, O 1s and W 4f XPS lines at a defect", "defect": "Si in place of Hf", "place": "2.8 Å from the electrode's outer plane at interface 1", "stack": "monoclinic HfO₂(010) between W(110) electrodes", "series": ["XPS lines: Si in place of the oxide's cation at the interface, for monoclinic HfO₂ between electrodes, by the electrode"], "model": "The clean cell has 243 atoms and an area of 107 Å², with sides of 10.6 and 10.2 Å. It repeats the electrode and the oxide with no vacuum, so it's a shorted capacitor with two interfaces, whose outer planes of metal are 21.1 Å apart. The electrode is 5 atomic planes of bcc W(110). It's strained by +1.9% and −1.6% in the plane, to fit the oxide, which has r²SCAN's lattice. The oxide has its exact formula, with no further oxygen for the electrode. From interface 1 to 2, its planes of 8 cations have 8, 16, 16, 16, 16, 16, 16 and 8 O atoms before, between and after them. The learned potential PET-MAD annealed its faces from 2200 K, with springs that kept the electrode whole and the layers from mixing. r²SCAN took the lowest of 3 such stacks, tried 14 local disturbances on it (none of the last round lowered it by over 0.06 eV), and relaxed its atoms and period. It is one model, and a real interface has many structures.", "method": "XPS binding energies by ΔSCF in VASP 6.6.1, with plane waves to 420 eV and PAW potentials, in the meta-GGA r²SCAN, the meta-GGA LAK and the GGA PBEsol, each self-consistent. A binding energy is the total energy with one core electron taken from one atom, less the ground state's, with the atoms held. The valence electrons relax about the hole. The hole is spherical and has no spin, and the other core electrons are frozen, so there are no multiplets, spin–orbit splittings, satellites or widths. The structures were relaxed beforehand in our DFT code's r²SCAN. The runs have the one k-point (¼, ¼, 0), 0.2 eV of Gaussian smearing and no spin. The electron goes to the Fermi level, so the cell stays neutral. The hole's periodic images are removed by this study's own model of a Gaussian charge between grounded plates, with the oxide's calculated optical permittivity. The metal's electrons screen the hole, partly on its own atom, whose gain is counted in the bands within about 1 eV of the Fermi level. Holes are made only in the metal and within about 5.5 Å of it, since in so small a cell a further one and its images can pull the oxide's conduction band down to the Fermi level. The defect has the lowest form that a search found near its site, from starts that were built by rule or proposed by learned potentials. It's named as it was built, and its bonds show what it became. Only a few of the added and near atoms have a hole. Most near ones were picked for a bond to an added atom or for the largest change of their potential in our DFT code, so they aren't typical. The Fermi level sets its charge. Its own images are removed by that model too, with the static permittivity and a charge that is fitted to the far atoms' levels. The PAW files are Hf_sv_GW, O, Si_GW and W_sv_GW. Where mixing didn't settle, a run went on by direct minimisation, and any error from FEXCP is that first try's.", "known_errors": "Against measurements, this study's HSE06 values (r²SCAN's at metals) were off on average by 0.32 eV (28.4%) in 55 shifts of atoms at interfaces or defects (with the right sign in 50 of the 51 of 0.3 eV or more), 0.33 eV (12.1%) in 16 shifts between layers (with the right sign in 16 of the 16 of 0.3 eV or more) and 0.42 eV (42% of a typical shift of 1 eV) in 38 lines counted from another element's or from a metal's Fermi level. Our marks are 25% with nine right signs in ten for each of the first two groups, and 0.5 eV for the third. By those, the first misses. Without GeO₂'s values, whose miss led us to change Ge's PAW file, the first group was 0.29 eV (26.6%) off, and the first misses. 49 more measured values have no calculated one. A measured peak's assignment to a bonding is itself often inferred, and some were measured on another shell, as Ga's and Ge's 3d. Of the shifts in the first two groups, Si's 36 were 0.20 eV (10.8%) off; O's 12 were 0.50 eV (32.1%) off; W's 3 were 0.08 eV (22%) off, too small. As a test of the frozen core, HSE06's shifts between gas molecules were set against all-electron ΔSCF in PySCF: Si 2p was, on average over 5 shifts, 0.26 eV (12%) too large; O 1s was, on average over 15 shifts, 0.02 eV (1%) off; W 4f was, in one shift, 0.20 eV (5%) too large. The oxide's binding energies include this model's interface dipole, and are probably too high: against 18 measurements, such stacks' barriers for electrons in our DFT code's HSE06 were 0.8 eV off on average (25%) with oxidised interfaces and 1.3 eV (42%) with stoichiometric ones, mostly too low. In r²SCAN, in two stacks on Ru, a 4 × 4 mesh of k-points lowered the metal's line by 0.12 to 0.13 eV, which can be most of a metal atom's shift, and six of the oxide's by up to 0.06 eV (6% of a shift of 1 eV). In four stacks, twice the area moved eight of the oxide's lines by −0.07 to +0.12 eV. It raised most those whose hole draws part of an electron into the oxide, as happens where the barrier is low. ", "notes": ["With the defect, O76 lies 1.5 Å from its own site in the clean stack; 8 bonds beyond the defect's own atoms have formed or broken, so the changes include a rearrangement of the stack."], "conventions": "A shift is positive where the binding energy is higher, and counts from a layer's mean line in the clean stack: O 1s from that of the monoclinic HfO₂(010) and W 4f from that of the electrode. A mean line is that of the layer's regular inner atoms, with their mean initial state and the mean screening of up to three of them. In the oxide they are those 3 to 5.5 Å from the metal, which screens them more than it would a thick film, and so unevenly that this zero is uncertain by a few tenths of an eV. A shift's initial-state part is that of the core's Kohn–Sham level in the ground state, and its final-state part is the rest, which comes from how the hole is screened. Each binding energy is calculated as a difference from the same line in a gas, and put on an absolute scale by the measured Si 2p at 107.3 eV in SiH₄ (as given in Ozaki, arXiv:1607.05544, 2016), O 1s at 539.9 eV in H₂O (as given in Huang, J. Chem. Theory Comput., 20, 7990, 2024) and W 4f₇/₂ at 37.92 eV in W(CO)₆ (as given in Chen, Lawrence Berkeley Laboratory preprint LBL-11443, 1980). A shift uses no measured value. Bader charges are our DFT code's, in r²SCAN, without the hole. Atoms keep their numbers in the clean stack. A depth counts from the plane that divides two layers, which an interface's own atoms can lie on either side of. Added atoms follow the last. A change is an atom's binding energy with the defect, less its own in the clean stack. Places in Å count from the defect's centre, with z across the layers.", "mean_lines_of_the_clean_stack": [{"line": "W 4f", "layer": "electrode", "inner_atoms": 15, "of_which_a_hole_counts_in_the_mean": 1, "shift_eV": "the zero", "W 4f₇/₂ binding energy from the Fermi level, eV": {"r²SCAN": 31.03, "LAK": 31.08, "PBEsol": 31.09}, "standard_deviation_of_their_initial_state_shifts_in_PBEsol_eV": 0.02}, {"line": "O 1s", "layer": "monoclinic HfO₂(010)", "inner_atoms": 32, "of_which_a_hole_counts_in_the_mean": 3, "shift_eV": "the zero", "O 1s binding energy from the Fermi level, eV": {"r²SCAN": 530.94, "LAK": 530.86, "PBEsol": 531.07}, "standard_deviation_of_their_initial_state_shifts_in_PBEsol_eV": 0.31, "part of the line that is screening by the other layers, in the continuum model, eV": -0.29}], "the_same_atoms_in_the_clean_stack": [{"atom": "O76", "place": "1.9 Å into the monoclinic HfO₂(010) from the electrode's outer plane at interface 1", "bonds_angstrom": {"Hf85": 2.011, "Hf90": 2.014, "W68": 2.023}, "bond_angles_degrees": [114, 116, 128], "bader_charge": -1.3, "O 1s shift, eV": {"r²SCAN": -0.18, "LAK": -0.23, "PBEsol": -0.11}, "parts_of_PBEsol's_shift_eV": {"initial_state": 0.18, "final_state": -0.29}, "O 1s binding energy from the Fermi level, eV": {"r²SCAN": 530.76, "LAK": 530.63, "PBEsol": 530.96}, "its_gain_of_electrons_with_the_hole_in_r²SCAN": -0.02}, {"atom": "W72", "place": "in the electrode's outer plane at interface 1", "bonds_angstrom": {"O81": 2.167, "W46": 2.653, "W73": 2.701, "W63": 2.706, "W67": 2.744, "W60": 2.778, "W68": 2.886, "W51": 3.114, "W61": 3.147, "W55": 3.187, "W75": 3.213}, "bader_charge": -0.06, "W 4f shift, eV": {"r²SCAN": -0.06, "LAK": -0.07, "PBEsol": -0.05}, "parts_of_PBEsol's_shift_eV": {"initial_state": 0.03, "final_state": -0.08}, "W 4f₇/₂ binding energy from the Fermi level, eV": {"r²SCAN": 30.97, "LAK": 31.01, "PBEsol": 31.04}}], "with_the_defect": [{"place": "2.8 Å into the monoclinic HfO₂(010) from the electrode's outer plane at interface 1", "new_bonds_angstrom": {"W61–O81": 2.2, "W67–O81": 2.11, "W72–O76": 2.31, "W75–O76": 2.09, "O76–Si244": 1.86, "O81–Hf84": 2.11, "O93–Si244": 1.7, "O96–Si244": 1.75, "O101–Si244": 1.94}, "broken_bonds_angstrom": {"W72–O81": 3.02, "W73–O81": 3.86, "O76–Hf90": 3.3}, "atoms_with_a_hole": [{"atom": "Si244", "which": "added", "place": "2.8 Å into the monoclinic HfO₂(010) from the electrode's outer plane at interface 1", "bonds_angstrom": {"O93": 1.699, "O96": 1.754, "O76": 1.86, "O101": 1.941}, "bader_charge": 2.24, "Si 2p binding energy from the Fermi level, eV": {"r²SCAN": 102.05, "LAK": 102.12, "PBEsol": 102.0}, "its_gain_of_electrons_with_the_hole_in_r²SCAN": 0.02}, {"atom": "O76", "which": "bonded to the added Si", "place": "1.4 Å outside the electrode's outer plane at interface 1", "bonds_angstrom": {"Si244": 1.86, "W75": 2.092, "W68": 2.105, "W72": 2.31}, "bader_charge": -1.38, "O 1s shift, eV": {"r²SCAN": 0.24, "LAK": 0.19, "PBEsol": 0.36}, "parts_of_PBEsol's_shift_eV": {"initial_state": 1.12, "final_state": -0.76}, "O 1s binding energy from the Fermi level, eV": {"r²SCAN": 531.18, "LAK": 531.06, "PBEsol": 531.43}, "change_eV": {"r²SCAN": 0.42, "LAK": 0.42, "PBEsol": 0.47}, "parts_of_PBEsol's_change_eV": {"initial_state": 0.94, "final_state": -0.47}}, {"atom": "W72", "which": "2.7 Å from the defect's centre", "place": "0.3 Å outside the electrode's outer plane at interface 1", "bonds_angstrom": {"O76": 2.31, "W73": 2.674, "W63": 2.758, "W60": 2.869, "W67": 2.873, "W46": 2.917, "W61": 3.207, "W55": 3.277, "W51": 3.325}, "bader_charge": 0.19, "W 4f shift, eV": {"r²SCAN": 0.2, "LAK": 0.23, "PBEsol": 0.18}, "parts_of_PBEsol's_shift_eV": {"initial_state": 0.37, "final_state": -0.19}, "W 4f₇/₂ binding energy from the Fermi level, eV": {"r²SCAN": 31.23, "LAK": 31.3, "PBEsol": 31.27}, "change_eV": {"r²SCAN": 0.26, "LAK": 0.3, "PBEsol": 0.23}, "parts_of_PBEsol's_change_eV": {"initial_state": 0.34, "final_state": -0.11}}], "near_atoms_angstrom": {"Si244": [0.0, 0.0, 0.0], "O93": [-0.03, -1.54, 0.71], "O96": [1.21, 0.9, 0.89], "O76": [1.2, -0.3, -1.39], "O101": [-1.23, 0.77, 1.29], "W72": [-0.72, 0.23, -2.56], "Hf111": [0.11, 2.2, 2.31], "Hf89": [-1.74, -2.75, 0.13], "Hf91": [-2.55, 2.27, 0.19], "O104": [2.56, -1.68, 1.62], "O95": [-0.86, 3.26, 0.84], "O105": [-2.69, -1.62, 1.51], "O81": [-3.3, 0.78, -1.09], "W68": [1.96, 1.03, -2.83], "Hf90": [2.92, 2.12, 0.05], "Hf109": [0.89, -2.77, 2.26], "O117": [0.93, -1.05, 3.4]}, "PBEsol's initial-state changes of the near atoms' lines, with no hole, eV": {"O93 1s": 0.19, "O96 1s": 0.27, "O76 1s": 0.94, "O101 1s": 0.06, "W72 4f": 0.34, "Hf111 4f": 0.09, "Hf89 4f": 0.07, "Hf91 4f": 0.04, "O104 1s": 0.03, "O95 1s": 0.09, "O105 1s": 0.02, "O81 1s": -0.02, "W68 4f": -0.09, "Hf90 4f": 0.39, "Hf109 4f": 0.1, "O117 1s": 0.09}}], "agreement_of_the_functionals_on_the_changes": {"margin": 0.1, "all methods": {"on_each_atom's_sign": {"agree": 2, "disagree": 0}, "on_each_pair's_order": {"agree": 1, "disagree": 0}}, "LAK against r²SCAN": {"on_each_atom's_sign": {"agree": 2, "disagree": 0}, "on_each_pair's_order": {"agree": 1, "disagree": 0}, "mean_difference": 0.02, "mean_absolute_difference_as_percent_of_the_mean_size": 5.9, "mean_absolute_difference_in_changes_between_atoms_as_percent_of_their_mean_size": 25.0}, "PBEsol against r²SCAN": {"on_each_atom's_sign": {"agree": 2, "disagree": 0}, "on_each_pair's_order": {"agree": 1, "disagree": 0}, "mean_difference": 0.01, "mean_absolute_difference_as_percent_of_the_mean_size": 11.8, "mean_absolute_difference_in_changes_between_atoms_as_percent_of_their_mean_size": 50.0}}, "median minutes for one hole on 32 CPUs, with each functional starting from the last one's orbitals": {"PBEsol": 17.7, "r²SCAN": 11.9, "LAK": 11.0}, "run_times": ["single points of the ground state in VASP, in PBEsol, then r²SCAN, then LAK, 2 runs (243 atoms): 1,849 to 2,683 s each on 32 vCPUs (AMD EPYC).", "single points with a core hole in VASP, in PBEsol, then r²SCAN, then LAK, 9 runs (243 atoms): 1,534 to 4,144 s each on 32 vCPUs (AMD EPYC, Intel Xeon)."]}